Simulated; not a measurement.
{"formula": "La2SnSe5", "space_group": "Pbam", "property": "plasma frequency and Fermi velocity", "method": {"name": "r²SCAN+rVV10", "program": "The DFT code and BoltzTraP2 26.3.1", "known_error": "In our tests on 28 metals, its plasma frequencies missed the measured ones by 13% in the median and were mostly too high, most of all in the magnets Fe and FeSn, at 1.7 and 2.6 times the measured."}, "notes": ["BoltzTraP2 interpolated the bands from 252 irreducible k-points. The sums over the Fermi surface are at 300 K, without spin–orbit coupling. The plasma frequency is Drude's, unscreened. All electrons are taken to have one mean free path λ, which isn't calculated. Correlations that make electrons heavier are left out."], "caution": "Some of these results are doubtful; see the notes after them.", "structure": {"cell": {"a": 8.239, "b": 11.799, "c": 4.2}, "sites": [["La", "4g", 0.0766, 0.3302, 0], ["Sn", "2b", 0, 0, 0.5], ["Se", "2d", 0, 0.5, 0.5], ["Se", "4g", 0.1931, 0.0683, 0], ["Se", "4h", 0.1443, 0.7945, 0.5]], "relaxed_in": "r²SCAN+rVV10", "starting_structure": "a calculated one, made by putting other elements into a structure from the Materials Project or the Crystallography Open Database and relaxing it with the learned potential PET-OMat"}, "values": {"plasma_frequency_eV": 0.65, "rms_fermi_velocity_1e5_m_per_s": 2.98, "resistivity_times_mean_free_path_1e-16_ohm_m2": 375, "lowest_plasma_frequency_eV": 0.52, "highest_plasma_frequency_eV": 0.72, "resistivity_times_mean_free_path_along_best_axis_1e-16_ohm_m2": 306, "resistivity_times_mean_free_path_along_worst_axis_1e-16_ohm_m2": 613}, "ground_state": {"method": "r²SCAN+rVV10", "program": "dft", "energy_above_hull_meV_per_atom": 0, "magnetic_order": "none"}, "notes_on_the_results": {"notes": ["The plasma frequency is 0.72 eV along c, 0.68 along a and 0.52 along b, with a root mean square of 0.65. On their own k-mesh, these sums have 0.046 states per eV and atom at the Fermi level.", "The resistivity times λ is 306 × 10⁻¹⁶ Ω m² along c, 322 along a and 613 along b, with a harmonic mean of 375.", "In this method it has few carriers, whose number rests on a slight overlap of the bands, so these figures are only rough."]}, "run_times": {"this_property": ["r²SCAN+rVV10 single point with band energies, 5 runs (16 atoms, 120 k-points): from 16 s (bands at 46 k-points) to 43 s (bands at 320 k-points) on 16 vCPUs (AMD EPYC), summing to 2.7 min.", "BoltzTraP2, band interpolation and Boltzmann transport, 3 runs (16 atoms, 4 bands): from 3 s (46 irreducible k-points) to 3 s (252 irreducible k-points) on 4 vCPUs (AMD EPYC), summing to 9 s.", "Together these used 44 vCPU-minutes."]}}